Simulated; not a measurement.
{"formula": "Li4HgSb2", "space_group": "R-3m", "property": "refractive index and optical absorption", "method": {"name": "r²SCAN+rVV10 by independent particles, moved to HSE06's gap, without excitons, local fields, phonons or spin–orbit coupling", "program": "dft", "known_error": "In our tests on 54 crystals with direct gaps over 1.2 eV, it missed the refractive index measured below the gap by 3% on average, while Abbe numbers were about a quarter too high, and absorption near the edge was often only half the measured."}, "notes": ["If p, d or f levels of Hg and Sb form a band edge, spin–orbit coupling mixes them, which can brighten a weak or forbidden transition, though not one that parity forbids, and can shrink the spread between polarisations.", "The remaining notes are on the crystal's structure and ground state.", "Without spin–orbit coupling, a narrow gap in r²SCAN+rVV10 of a compound of Sb, Te, Hg or Tl can be too wide as well as too narrow.", "With spin–orbit coupling a gap in r²SCAN+rVV10 is usually too narrow, so it needn't be nearer the real one than the gap without."], "caution": "Some of these results are doubtful; see the notes after them.", "values": {"refractive_index_at_long_wavelengths": 2.8, "electronic_permittivity": 7.83, "refractive_index_at_589_nm": 3.55, "refractive_index_at_589_nm_by_polarisation": {"across c": 2.58, "along c": 4.96}, "birefringence_at_long_wavelengths": 1.159, "birefringence_at_589_nm": 2.38, "abbe_number": null, "onset_of_direct_absorption_at_1_per_μm_eV": 1.94, "onset_above_band_gap_eV": 0.96, "onset_of_direct_absorption_at_10_per_μm_eV": 2.36, "direct_absorption_at_589_nm_per_μm": 2.0, "efficiency_of_an_ideal_solar_cell_0.5_μm_thick_by_direct_absorption_percent": 11.6}, "structure": {"cell": {"a": 4.818, "c": 26.702}, "sites": [["Li", "6c", 0, 0, 0.2088], ["Li", "6c", 0, 0, 0.4184], ["Hg", "3a", 0, 0, 0], ["Sb", "6c", 0, 0, 0.0998]], "relaxed_in": "r²SCAN+rVV10", "starting_structure": "a calculated one from the Alexandria database"}, "ground_state": {"method": "r²SCAN+rVV10", "program": "dft", "energy_above_hull_meV_per_atom": 68, "magnetic_order": "none"}, "notes_on_the_results": {"notes": ["Every transition is moved up by 0.34 eV, which makes the least direct gap 1.56 eV, as in HSE06. The band gap in HSE06 is 0.98 eV, and without phonons nothing is absorbed between the two.", "The transition across r²SCAN+rVV10's least direct gap, at Γ, is forbidden or nearly so: its Kane energy 2|p|²/m is under 0.01 eV. The first transition at that point whose mean Kane energy is 1 eV or more lies 0.79 eV higher.", "Direct absorption that is under 1 per μm, but can still matter in a thick piece, begins at the least direct gap of 1.56 eV.", "Some polarisation reaches 1 per μm at 1.85 eV, and at 2.30 eV all of them do, a spread of 0.44 eV. By axis, it is first reached at 2.30 eV across c and 1.85 eV along c.", "Up to 9 eV, the mean ε₂, smoothed by 0.1 eV, has peaks of 13 at 2.7 eV, 10 at 3.5 eV and 15 at 4.9 eV.", "Light of 589 nm lies above the direct gap, so the index there is the real part of a complex one, which we haven't tested and which can change fast with the wavelength. The mean index rises by 0.8316 from 656 to 486 nm, for an Abbe number of 3.1, which doesn't count, since the crystal absorbs at or near those wavelengths.", "Sunlight (AM1.5G) offers 49.2 mA/cm² above the band gap of 0.98 eV, of which a film 500 nm thick on a mirror, with no reflection at its front, absorbs 18.9 by direct transitions. With only the radiative loss of a perfect absorber with that gap, a film's efficiency would be 11.6%. With so indirect a gap a real film also absorbs with a phonon's help, as silicon does, and could be far more efficient.", "Spin–orbit coupling, which is left out, narrows the least direct gap by 0.18 eV, and may move the onsets by as much. The absorption at 589 nm could then be much stronger.", "The onsets share the error of HSE06's gap. In our tests on 27 semiconductors to which it gave under 1 eV, HSE06 missed the measured gap by 0.2 eV on average."]}, "run_times": {"this_property": ["HSE06 single point with band energies (7 atoms, 100 k-points, bands at 3 k-points): 39 s on 16 vCPUs (Intel Xeon).", "r²SCAN+rVV10 single point with independent-particle optics (7 atoms, 242 k-points, 121-point k-mesh for the optics, 64 bands, k·p interpolation between the k-points): 41 s on 4 vCPUs (Intel Xeon).", "r²SCAN+rVV10 single point with independent-particle optics (7 atoms, 242 k-points, 1 k-point for the optics, 12 empty bands): 23 s on 4 vCPUs (Intel Xeon).", "Together these used 15 vCPU-minutes."]}}